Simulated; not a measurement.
{"formula": "CaCuO2", "space_group": "P4/mmm", "property": "pair of antisites", "of": {"defect": "Ca and Cu on each other's sites", "charge": 0}, "method": {"name": "r²SCAN supercell, relaxed in a fixed cell", "program": "dft", "known_error": "It wasn't checked against measurement; in seven tests a larger cell changed it by up to 0.34 eV, and may change it by more where the two atoms aren't neighbours or leave their sites."}, "notes": ["Two nearby atoms of unlike elements, from among Ca and Cu, were exchanged in an antiferromagnetic supercell of 96 atoms that repeats every 10.2 Å, and all atoms were relaxed in the fixed cell.", "Only the neutral defect was calculated, though in a crystal with a gap a charged one may cost less.", "The remaining notes are on the crystal's structure and ground state.", "A non-collinear magnetic order, of which none was calculated, may be lower.", "r²SCAN can choose the wrong magnetic order, or give one to a crystal that really has none."], "caution": "The crystal's structure or ground state is in some doubt; see the notes after the results.", "values": {"energy_to_exchange_two_nearby_atoms_eV": 2.97}, "structure": {"cell": {"a": 3.837, "c": 3.162}, "sites": [["Ca", "1a", 0, 0, 0], ["Cu", "1d", 0.5, 0.5, 0.5], ["O", "2e", 0, 0.5, 0.5]], "relaxed_in": "r²SCAN", "starting_structure": "a calculated one from the Materials Project"}, "ground_state": {"method": "r²SCAN", "program": "dft", "energy_above_hull_meV_per_atom": 8, "magnetic_order": "antiferromagnetic"}, "notes_on_the_results": {"notes": ["The pair is Ca–Cu (3.14 Å), whose exchange takes 2.97 eV.", "The mean distance to the atoms that were nearest to each site goes from 2.49 to 2.61 Å with Cu on Ca's site (8 O, which end at 1.98 to 3.24 Å) and from 1.92 to 2.20 Å with Ca on Cu's site (4 O, which end at 2.12 to 2.29 Å). The distances that shorten by 0.4 Å or more, to under 3.6 Å, are 1 Ca–Cu from 3.16 to 2.67 Å, 2 Cu–Cu from 3.14 to 2.47 Å, 4 Cu–O from 2.49 to 1.99 Å, 2 Ca–Cu from 3.84 to 3.28 Å, 2 Ca–O from 3.70 to 2.92 Å and 1 Ca–O from 3.70 to 3.27 Å. Besides, 1 Cu and 1 Ca move by 0.8 to 1.0 Å.", "The exchanged atoms' moments: Cu +0.6 μB, against +0.5 on its own site. Each is counted in a sphere whose size follows the atom's shortest bond, so part of a change can come from that. The crystal's gap in r²SCAN is 0.20 eV, and the swap leaves no level deep in it, and no free electrons or holes.", "A learned potential (PET-OMat) gave DFT its first guess, and found no other low minimum by pushing the atoms around this pair, leaving aside any in which it goes back.", "The remaining notes are on the crystal's structure and ground state.", "Learned potentials relaxed some other structures of this formula and put them higher, and DFT didn't calculate them, so one may still be lower.", "Without a U, the gap in r²SCAN of a compound with moments on an open d shell can be several times too narrow."]}, "run_times": {"this_property": ["The learned potential PET-OMat, relaxations of a supercell with an antisite pair (96 atoms, 1 defect position): 89 s on 16 vCPUs (AMD EPYC).", "r²SCAN relaxation in a fixed cell, 2 runs (96 atoms, 12 k-points, spin-polarised): 2.3 min (4 steps) and 2.9 min (5 steps) on 16 vCPUs (AMD EPYC).", "r²SCAN single point, 4 runs (spin-polarised): from 13 s (8 atoms, 432 k-points) to 5.6 min (96 atoms, 36 k-points) on 16 vCPUs (AMD EPYC), summing to 9.6 min.", "r²SCAN single point (8 atoms, 144 k-points, spin-polarised): 22 s on 4 vCPUs (AMD EPYC).", "Together these used 4.3 vCPU-hours.", "Its runs, timed or not, include those on the perfect crystal."]}}